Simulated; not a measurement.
{"formula": "Sb2Se3", "space_group": "Pnma", "property": "relaxed structure and ground state", "method": {"name": "PBE0", "program": "dft", "in_general": "The crystal is relaxed with density functional theory in a plane-wave PAW code, using PBE0, a hybrid functional with a quarter of exact exchange, with spin. DFT starts from a learned potential's guess (PET-MAD or PET-OMat) where that lies near the starting structure, and from the starting structure too where the guess goes far. A few collinear magnetic orders are tried wherever a moment survives, and the relaxation keeps the starting symmetry unless such an order lowers it. All this is at 0 K, for perfectly ordered crystals, without zero-point energy, spin–orbit coupling, a Hubbard U or long-range dispersion forces. Here r²SCAN relaxes each crystal first and searches its magnetic orders. PBE0 then relaxes it again on a coarser k-mesh, and its energy is corrected to the usual mesh by the change that r²SCAN shows between the two. In HSE06, where we tested it, that leaves an error of about 2 meV per atom in an insulator, and up to 20 in a metal. Where both functionals give a crystal no moments and a gap of over 0.15 eV, and r²SCAN shows that the coarser mesh displaces its structure, that is corrected in the same way.", "caveats": ["Here k is in the reciprocal axes of the conventional cell. PBE0 is meant for wide gaps. In our tests, those that it put under 5 eV were 0.5 eV too wide on average, though ZnO's and AgCl's were a little too narrow."]}, "values": {"volume_Å3_per_atom": 29.53, "density_g_per_cm3": 5.4, "formation_energy_eV_per_atom": -0.27, "band_gap_eV": 2.11, "least_direct_gap_eV": 2.14, "magnetic_order": "none"}, "structure": {"cell": {"a": 12.574, "b": 3.971, "c": 11.827}, "sites": [["Sb", "4c", 0.0412, 0.25, 0.1717], ["Sb", "4c", 0.363, 0.25, 0.9643], ["Se", "4c", 0.0486, 0.25, 0.6252], ["Se", "4c", 0.2028, 0.25, 0.3121], ["Se", "4c", 0.371, 0.25, 0.5551]], "relaxed_in": "PBE0", "starting_structure": "a measured one from the Crystallography Open Database", "before_relaxation": {"space_group": "Pnma", "cell": {"a": 11.68, "b": 3.98, "c": 11.58}, "sites": [["Sb", "4c", 0.0305, 0.25, 0.172], ["Sb", "4c", 0.3522, 0.25, 0.9603], ["Se", "4c", 0.0534, 0.25, 0.6268], ["Se", "4c", 0.2132, 0.25, 0.3065], ["Se", "4c", 0.3698, 0.25, 0.5566]]}}, "measured": ["Measured at an unlisted temperature: a = 11.680 Å, b = 3.980 Å and c = 11.580 Å (Zeitschrift für anorganische und allgemeine Chemie 263, 280, 1953; COD 1537807). The relaxed volume is 9.7% larger. In the measured cell, the relaxed fractional coordinates put every atom within 0.14 Å of its measured place."], "notes_on_the_results": {"notes": ["Relaxed Sb₂Se₃: space group Pnma, 20 atoms in the primitive cell, 29.53 Å³ per atom, 5.40 g/cm³", "Neighbours: Sb1 has 6 Se (3 at 2.62 to 2.66 and 3 at 3.32 to 3.43 Å) [SbSe₃ trigonal pyramid]. Sb2 has 5 Se (1 at 2.56, 2 at 2.81 and 2 at 2.97 Å) [SbSe₅ square pyramid]. Se1 has 5 Sb (1 at 2.56, 2 at 2.97 and 2 at 3.32 Å). Se2 has 3 Sb (1 at 2.62 and 2 at 2.81 Å). Se3 has 3 Sb (2 at 2.66 and 1 at 3.43 Å, the nearest two 97° apart). The shortest Sb–Sb distance is 3.97 Å.", "The strongest bonds, judged by their lengths, form chains, and the shortest contact between those is Sb–Se at 3.43 Å.", "Formation energy: −0.270 eV per atom, from rhombohedral Sb (space group R-3m) and trigonal Se (space group P3_121).", "Magnetism: no moments.", "r²SCAN had relaxed the crystal to 29.33 Å³ per atom.", "Band gap (PBE0): 2.11 eV, indirect, from a point near k = (0.5, 0.05, 0) to a point near k = (0, 0, 0.39). The least direct gap is 2.14 eV, at a point near k = (0, 0, 0.23). On this structure r²SCAN's gap is 1.21 eV, and its least direct gap is 1.28 eV. Here k is in the reciprocal axes of the conventional cell. PBE0 is meant for wide gaps. In our tests, those that it put under 5 eV were 0.5 eV too wide on average, though ZnO's and AgCl's were a little too narrow."]}, "run_times": {"this_calculation": ["r²SCAN single point, 3 runs (20 atoms): from 23 s (12 k-points) to 90 s (20 k-points, spin-polarised) on 4 vCPUs (Intel Xeon), summing to 2.4 min.", "r²SCAN single point, 2 runs (20 atoms, 96 k-points): 34 to 69 s each on 16 vCPUs.", "r²SCAN relaxation, 3 runs (20 atoms): from 33 s (84 k-points, 2 steps) to 5.8 min (96 k-points, 8 steps) on 16 vCPUs (Intel Xeon), summing to 9.6 min.", "r²SCAN relaxation (20 atoms, 12 k-points, 7 steps): 3.5 min on 4 vCPUs (Intel Xeon).", "PBE0 relaxation (20 atoms, 12 k-points, 6 steps): 18 min on 32 vCPUs (Intel Xeon).", "PBE0 single point (20 atoms, 12 k-points): 90 s on 32 vCPUs (AMD EPYC).", "r²SCAN single point with band energies, 3 runs (20 atoms, 20 k-points): from 16 s (bands at 21 k-points) to 26 s (bands at 42 k-points) on 16 vCPUs (AMD EPYC), summing to 62 s.", "PBE0 single point with band energies (20 atoms, 32 k-points, bands at 5 k-points): 3.3 min on 32 vCPUs (AMD EPYC).", "Together these used 16 vCPU-hours."]}}